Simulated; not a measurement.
{"formula": "TbInO3", "space_group": "P6_3cm", "property": "the band gap in LAK, TASK, mTASK or HLE17, semilocal stand-ins for a hybrid", "method": {"name": "a meta-GGA made for gaps, starting from the crystal as relaxed in r²SCAN", "program": "VASP 6.6.1", "settings": {"functional": "HLE17"}, "run_in": "HLE17", "in_general": "Each meta-GGA is self-consistent on the ground state's structure and magnetic order, without spin–orbit coupling. Against measured gaps, our mean signed errors for s–p semiconductors and for insulators over 4.5 eV were: TASK +0.1 and −0.5 eV, mTASK +0.4 and +0.5, LAK −0.2 and −2.4, HLE17 −0.3 and −1.7, and r²SCAN −0.6 and −2.5. All were low for oxides with empty d shells, and TASK averaged −0.7 in oxides and fluorides. VASP gives the levels, and our own scripts find the band edges. Any check in GPAW calls Libxc through a wrapper of our own for LAK and HLE17, and makes some of its PAW files afresh.", "caveats": ["HLE17's authors scaled its exchange and correlation empirically, partly to match semiconductors' measured band gaps, and this crystal may have been among those used.", "Our PAW files hold the 4f electrons of Tb in the core, as those of a trivalent ion, so its 4f moments and levels are left out unless a method treats that shell by name."]}, "values": {"band_gap_in_HLE17_in_eV": 2.99, "excess_of_the_least_direct_gap_over_the_band_gap_in_HLE17_in_eV": 0.09}, "structure": {"cell": {"a": 6.312, "c": 12.279}, "sites": [["Tb", "2a", 0, 0, 0], ["Tb", "4b", "1/3", "2/3", 0.0374], ["In", "6c", 0.3335, 0, 0.2712], ["O", "2a", 0, 0, 0.3027], ["O", "4b", "1/3", "2/3", 0.2429], ["O", "6c", 0.3053, 0, 0.1004], ["O", "6c", 0.3626, 0, 0.4402]], "relaxed_in": "r²SCAN", "starting_structure": "a measured one from the Crystallography Open Database"}, "notes_on_the_results": {"notes": ["Band gap in HLE17, by VASP, on the structure that r²SCAN gave: 2.99 eV, indirect, from a point near k = (0.39, 0, 0) to Γ. The least direct gap is 3.08 eV, at Γ. Here k is in the reciprocal axes of the conventional cell.", "Band gap in r²SCAN itself, by our DFT code in the ground state: 2.59 eV, indirect, from a point near k = (0.38, 0, 0) to Γ."]}, "run_times": {"this_calculation": ["VASP, HLE17 ground state and band-edge search (30 atoms, 32 k-points): 21 min on 16 vCPUs (Intel Xeon)."]}}